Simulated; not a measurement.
{"formula": "RhSi3P2", "space_group": "P1", "property": "relaxed structure and formation energy", "method": {"name": "r²SCAN", "program": "dft", "known_error": "On compounds other than oxides and halides in our tests, it missed measured formation enthalpies by 0.06 eV per atom and volumes by 1.6% on average. Its competing phases and elements may have used any of our builds. Put on one zero, their energies agreed within 0.13 meV per atom in nine of ten, but about one magnetic run in fifty ended in another state."}, "notes": ["The hull is built from a list of measured and predicted phases of these elements, in the same method. Most of those were relaxed by a learned potential and then loosely by DFT, which in a few left the potential's cell as it was.", "In our tests the cohesive energies of 22 transition metals missed by 0.4 eV per atom on average, and a compound carries its elements' errors in proportion.", "A label such as Rh1 counts that element's sites, in the structure's order.", "The formation energy is relative to fcc Rh, diamond Si and black P (measured enthalpies usually start from red P or else from white P, which lies higher).", "Our list of phases has no other structure of this formula, so none was compared."], "caution": "Some of these results are doubtful; see the notes after them.", "structure": {"cell": {"a": 5.125, "b": 5.528, "c": 7.534, "alpha": 95.21, "beta": 93.19, "gamma": 109.65}, "sites": [["Rh", "1a", 0, 0, 0], ["Rh", "1a", 0.1243, 0.2476, 0.3936], ["Si", "1a", 0.1931, 0.7245, 0.8249], ["Si", "1a", 0.3357, 0.997, 0.2256], ["Si", "1a", 0.4802, 0.2779, 0.6365], ["Si", "1a", 0.6973, 0.6106, 0.083], ["Si", "1a", 0.778, 0.2464, 0.1697], ["Si", "1a", 0.8144, 0.8725, 0.4949], ["P", "1a", 0.3173, 0.3875, 0.8951], ["P", "1a", 0.4303, 0.6513, 0.3089], ["P", "1a", 0.6288, 0.9687, 0.7512], ["P", "1a", 0.9189, 0.523, 0.5692]], "relaxed_in": "r²SCAN", "before_relaxation": {"source": "a calculated one from the Alexandria database", "space_group": "P1", "cell": {"a": 5.151, "b": 5.546, "c": 7.552, "alpha": 95.22, "beta": 93.25, "gamma": 109.62}, "sites": [["Rh", "1a", 0, 0, 0], ["Rh", "1a", 0.1245, 0.2462, 0.3949], ["Si", "1a", 0.194, 0.7235, 0.8261], ["Si", "1a", 0.3364, 0.9942, 0.2267], ["Si", "1a", 0.481, 0.2756, 0.6373], ["Si", "1a", 0.6973, 0.6104, 0.0844], ["Si", "1a", 0.7772, 0.246, 0.1707], ["Si", "1a", 0.8143, 0.8703, 0.4958], ["P", "1a", 0.3177, 0.3855, 0.8963], ["P", "1a", 0.4293, 0.6484, 0.3102], ["P", "1a", 0.6299, 0.9662, 0.7528], ["P", "1a", 0.9191, 0.5205, 0.57]]}}, "values": {"formation_energy_eV_per_atom": -0.406, "energy_above_hull_meV_per_atom": 75, "cohesive_energy_eV_per_atom": 4.77, "band_gap_eV": 0.6, "gap_is_direct": false, "least_direct_gap_eV": 1.15, "density_g_per_cm3": 4.15, "volume_Å3_per_atom": 16.61, "magnetic_order": "none", "dimensions_of_bonding": 3, "is_polar": true, "nearest_neighbours_Å": {"Si–P": 2.25, "Si–Si": 2.31, "Rh–Si": 2.35}, "neighbours": {"Rh1 and Rh2": "4 Si at 2.35 to 2.46 Å, 2 P at 2.42 to 2.55 Å and 1 Rh at 3.09 Å", "Si1, Si3 and Si6": "3 P at 2.26 to 2.32 Å and 1 Rh at 2.37 to 2.46 Å [SiP₃, with angles of 94 to 120°]", "Si2": "1 P at 2.26 Å, 1 Si at 2.31 Å and 2 Rh at 2.35 and 2.36 Å", "Si4": "2 P at 2.25 and 2.28 Å, 1 Si at 2.33 Å and 1 Rh at 2.35 Å [1 more P at 3.40 Å]", "Si5": "2 Si at 2.31 and 2.33 Å and 2 Rh at 2.38 Å", "P1 and P2": "3 Si at 2.25 to 2.28 Å and 1 Rh at 2.42 to 2.44 Å", "P3 and P4": "3 Si at 2.28 to 2.32 Å and 1 Rh at 2.46 to 2.55 Å"}, "lowest_mixture_of_other_formulas": [{"formula": "RhSi3P3", "space_group": "Cm", "share_of_atoms": 0.778, "formation_energy_eV_per_atom": -0.495, "structure_is_from": "our own calculations"}, {"formula": "Rh3Si4", "space_group": "Pnma", "share_of_atoms": 0.13, "formation_energy_eV_per_atom": -0.739, "structure_is_from": "the Materials Project"}, {"formula": "Si", "share_of_atoms": 0.093}], "energy_above_that_mixture_meV_per_atom": 75}, "notes_on_the_results": {"notes": ["DFT reaches this structure both by itself and after a learned potential has taken the relaxation's first steps. No distortion of lower symmetry was looked for, except any that an order of spins or orbitals brings, so the crystal may be unstable against one.", "With a gap as narrow as this crystal's, r²SCAN can put the wrong valley lowest, as it does in Ge.", "Through their 3 P, Si1, Si3 and Si6 each share corners with 6 Si (Si–P–Si 91 to 123°). Through its 1 P, Si2 shares corners with 2 Si (Si–P–Si 97°). Through its 2 P, Si4 shares corners with 4 Si (Si–P–Si 91 to 106°). That count leaves out Rh.", "No moments survive from a start with parallel spins.", "The band gap is indirect, from a point near k = (0.35, −0.64, 0.24) to Γ. The least direct gap lies at a point near k = (0.55, −0.26, 0.28). Here k is in the reciprocal axes of the conventional cell.", "At its size, the gap in r²SCAN is typically 20 to 40% too narrow, by our tests, and can be under half the real one."]}, "run_times": {"relaxation_and_ground_state": ["The learned potential PET-MAD, first guess at the structure, which DFT may not use (12 atoms): 11 s on 4 vCPUs (AMD EPYC).", "r²SCAN single point, 2 runs (12 atoms, 48 k-points, spin-polarised): 27 to 31 s each on 4 vCPUs (AMD EPYC).", "r²SCAN single point, 3 runs (12 atoms): from 10 s (216 k-points) to 13 s (240 k-points) on 16 vCPUs (AMD EPYC), summing to 36 s.", "r²SCAN relaxation, 3 runs (12 atoms): from 7 s (100 k-points, 2 steps) to 32 s (192 k-points, 10 steps) on 16 vCPUs (AMD EPYC), summing to 51 s.", "r²SCAN single point with band energies, 3 runs (12 atoms, 120 k-points): from 12 s (bands at 30 k-points) to 22 s (bands at 374 k-points) on 16 vCPUs (AMD EPYC), summing to 50 s.", "Together these used 41 vCPU-minutes."]}}